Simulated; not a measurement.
{"formula": "ScRu4B4", "space_group": "I4_1/acd", "property": "core-level shift in X-ray photoemission", "of": {"line": "Sc 2p", "reference": "scandium, in space group 194"}, "method": {"name": "r²SCAN without spin–orbit coupling, with a core electron lifted to the Fermi level on one atom in a supercell of 144 atoms, and the valence electrons relaxed (ΔSCF). Our own script subtracts the reference crystal's result", "program": "VASP 6.6.1", "known_error": "In our tests on 43 lines of metals it missed the measured shifts by 0.3 eV on average, and Pd's and Pt's in intermetallics were about 0.6 too high."}, "notes": ["A positive shift is a higher binding energy than the reference's. The initial-state part is from the level's depth in the ground state, and the screening part is positive where the hole is screened less well than in the reference. Satellites, vibrations and surfaces are left out.", "The level's depth is from the crystal's own cell, and the screening part from two runs of the supercell with the same settings, with the hole and without. There the hole's atom is a species of its own, and the others may have softer PAW files.", "The reference was calculated at its measured structure."], "structure": {"origin_choice": 2, "cell": {"a": 7.345, "c": 14.906}, "sites": [["Sc", "8b", 0, 0.25, 0.125], ["Ru", "32g", 0.1145, 0.0961, 0.4365], ["B", "32g", 0.1362, 0.0812, 0.2939]], "relaxed_in": "r²SCAN", "starting_structure": "a calculated one from the Materials Project"}, "values": {"binding_energy_from_the_fermi_level_eV": 398.81, "binding_energy_shift_eV": 0.51, "initial_state_part_eV": 0.23, "screening_part_eV": 0.27, "counted_from": "the Fermi level", "reference_counted_from": "the Fermi level"}, "ground_state": {"method": "r²SCAN", "program": "our DFT code", "energy_above_hull_meV_per_atom": 61, "magnetic_order": "none"}, "run_times": {"this_property": ["VASP, r²SCAN ground state with its core levels, 2 runs: 26 s (2 atoms, 5,200 k-points) and 12 min (36 atoms, 245 k-points) on 16 vCPUs (AMD EPYC).", "VASP, r²SCAN ΔSCF core-level binding energy from a ground state and a core-hole run, 2 runs: 11 min (36 atoms, 48 k-points) and 60 min (144 atoms, 3×3×3 k-mesh) on 16 vCPUs.", "Together these used 22 vCPU-hours.", "Its runs, timed or not, include those on its reference."]}}